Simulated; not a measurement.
{"formula": "RbDyO2", "space_group": "R-3m", "property": "point defect", "of": {"defect": "Zr on Dy's site"}, "method": {"name": "HSE06 supercell at one k-point, with the atoms held where r²SCAN left them after a search in PBEsol, and corrected for its size", "program": "VASP 6.6.1, with our DFT code for the band gap and the permittivities, and pydefect 0.10.1 for the correction"}, "notes": ["Charges from +1 to −1 were calculated, in a supercell of 48 atoms whose images lie 9.7 Å apart. There, at one mean-value k-point, away from Γ, VASP relaxed nine defect structures with PBEsol, and then, with r²SCAN, the best at each charge that the defect held. A relaxation stops, often at its first step in the second functional, once it is predicted to gain under 4 meV more in the first or 8 meV in the second, and that gain is counted. One that runs out of steps may have up to 50 meV left. The size correction (after Kumagai and Oba) uses a static permittivity of 10.0 to 17.0 by axis.", "Only the nearest neighbours are listed, so longer bonds may be left out.", "The remaining notes are on the crystal's structure and ground state.", "Dy is calculated as trivalent, with its 4f electrons held in the core, so their moment and levels are left out. Its PAW file is pslibrary's, regenerated with an added f projector that was set by agreement with VASP.", "The gap in r²SCAN is usually too narrow, but the 4f levels that are left out, above all Pr's and Tb's, can really lie inside a wide gap, and make the real one narrower still."], "caution": "Some of these results are doubtful; see the notes after them.", "structure": {"cell": {"a": 3.478, "c": 19.527}, "sites": [["Rb", "3a", 0, 0, 0], ["Dy", "3b", 0, 0, 0.5], ["O", "6c", 0, 0, 0.2253]], "relaxed_in": "r²SCAN", "starting_structure": "a measured one from the Crystallography Open Database"}, "values": {"host_band_gap_eV": 5.08, "stable_charges": [1, 0], "further_charges_may_be_stable": true, "transition_levels": [{"charges": "+1/0", "above_valence_band_eV": null, "below_conduction_band_eV": null}]}, "ground_state": {"method": "r²SCAN", "program": "our DFT code", "energy_above_hull_meV_per_atom": 0, "magnetic_order_without_4f_moments": "none"}, "notes_on_the_results": {"notes": ["VASP then ran HSE06 on two of the defect's structures and on the perfect cell, with the atoms held. Those are the states that were stable in r²SCAN or might become so, with any other spin that lay lowest in PBEsol but that neither of the two could hold, and the hybrid hasn't tested any other charge. The valence-band top is the perfect cell's highest level, moved by r²SCAN's step from its k-point to the true top, and the gap of 5.1 eV is HSE06's by our DFT code. The 4f electrons of Dy are held in the core, so any band edge, level or trapping that they would bring is left out.", "As the Fermi level rises through the gap, the defect's charge goes from +1 to 0. (+1/0) isn't settled: at a charge of 0, the study in r²SCAN, with self-interaction taken out, traps its electron, and the hybrid binds it less than that study does, and by under 0.6 eV if at all, on a structure from that study. It isn't known whether the defect can turn negative.", "Counting from the valence-band top, the study from r²SCAN's energies, in the same gap, has (+1/0) at 4.54 eV. That study's energy at a charge of 0 isn't plain r²SCAN's, whose self-interaction tends to spread a carrier. The trapped electron's energy is taken from its orbital, as calculated in the same structure without that carrier.", "At a charge of +1, it has 6 O at 2.16 Å, where Dy had 6 O at 2.31 Å.", "With self-interaction taken out, the study in r²SCAN traps an electron 0.53 eV from the conduction-band bottom, at a charge of 0. Methods can differ by half an eV or more on such a carrier, even on one structure.", "Where Zr has a partly filled d or f shell, its levels are less sure, since its structures and spins come from semilocal functionals, and a hybrid too can misplace such a shell. At a charge of −1 the extra electrons spread widely from each of the search's usual starting structures that settled in PBEsol, whose conduction band lies too low. So three distorted starting structures were relaxed again at a k-point where that band lies 0.30 eV higher. None gave a settled structure with those electrons localised in the gap. A DX centre isn't ruled out.", "These further numbers aren't settled. A state at a charge of 0 isn't counted, since a carrier is bound less than in r²SCAN with its self-interaction taken out. If it is counted, then by HSE06's own states, at +1 and 0, (+1/0) lies 0.05 eV below the conduction-band bottom.", "No starting structure put a second electron into the first one's distortion, so a state with two may lie lower than any here, which would deepen its level or add one.", "HSE06 often makes so wide a gap too narrow, by a few tenths of an eV or, in the widest, by over 2 eV, so levels may lie further from one edge or both than is given, and one just inside the true gap may be missed.", "Another form of this crystal is 2 meV per atom lower, so this one may be unstable to a distortion that this supercell can't hold."], "on_the_method": {"known_error": "Twenty donors' levels were 0.13 eV from measured ones on average, but the eight deeper than 0.1 eV were 0.3 off and the worst 1.2."}}, "run_times": {"this_property": ["Our DFT code, r²SCAN single point (4 atoms, 196 k-points): 5 s on 4 vCPUs (AMD EPYC).", "Our DFT code, HSE06 single point with band energies (4 atoms, 81 k-points, bands at 2 k-points): 19 s on 16 vCPUs (AMD EPYC).", "Our DFT code, r²SCAN single point with band energies (4 atoms, 432 k-points, bands at 4 k-points): 7 s on 4 vCPUs (AMD EPYC).", "Our DFT code, r²SCAN DFPT Γ-point phonons, permittivity and Born charges with their ground state (4 atoms, 196 k-points, 256-point k-mesh for the field's response in a reduced basis, 672-point k-mesh for the sum of the electric susceptibility): 99 s on 4 vCPUs (Intel Xeon 6975P-C).", "pydefect, finite-size charge corrections, 13 runs: 2 to 4 s each on 4 vCPUs, summing to 35 s.", "Its runs, timed or not, include those on the perfect crystal, and the semilocal search for the defect's structures."]}}